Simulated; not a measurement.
{"formula": "Cs2AgMnS4", "space_group": "Fddd", "property": "refractive index and optical absorption", "method": {"name": "r²SCAN+rVV10 by independent particles, moved to HSE06's gap, without excitons, local fields, phonons or spin–orbit coupling", "program": "dft", "known_error": "We have no test on magnets, and in our tests on 54 other crystals with direct gaps over 1.2 eV, it missed the refractive index measured below the gap by 3% on average."}, "notes": ["In a magnet one shift for all transitions is crude, and those within an ion's own shell, which colour many such crystals, are missing.", "The onsets share the error of HSE06's gap. In our tests on 44 magnetic insulators of 3d metals, HSE06 missed the measured gap, mostly an edge of absorption, by 0.7 eV on average, and was usually too wide.", "The remaining notes are on the crystal's structure and ground state.", "Without a U, the gap in r²SCAN+rVV10 of a compound with moments on an open d shell can be several times too narrow.", "r²SCAN+rVV10 can choose the wrong magnetic order, or give one to a crystal that really has none."], "caution": "Some of these results are doubtful; see the notes after them.", "values": {"refractive_index_at_long_wavelengths": 2.57, "electronic_permittivity": 6.59, "refractive_index_at_589_nm": 2.74, "refractive_index_at_589_nm_by_polarisation": {"along a": 3.22, "along b": 2.32, "along c": 2.63}, "birefringence_at_long_wavelengths": 0.325, "birefringence_at_589_nm": 0.928, "abbe_number": null, "onset_of_direct_absorption_at_1_per_μm_eV": 1.08, "onset_above_band_gap_eV": 0.05, "onset_of_direct_absorption_at_10_per_μm_eV": 1.43, "direct_absorption_at_589_nm_per_μm": 20, "efficiency_of_an_ideal_solar_cell_0.5_μm_thick_by_direct_absorption_percent": 29.8}, "structure": {"origin_choice": 2, "cell": {"a": 5.854, "b": 13.579, "c": 23.572}, "sites": [["Cs", "16g", 0.125, 0.125, 0.302], ["Ag", "8a", 0.125, 0.125, 0.125], ["Mn", "8b", 0.125, 0.125, 0.625], ["S", "32h", 0.0779, 0.2826, 0.8217]], "relaxed_in": "r²SCAN+rVV10", "starting_structure": "a calculated one from the Alexandria database"}, "ground_state": {"method": "r²SCAN+rVV10", "program": "dft", "energy_above_hull_meV_per_atom": 76, "magnetic_order": "antiferromagnetic", "kind_of_order_is_decided_in_this_method": false}, "notes_on_the_results": {"notes": ["Every transition is moved up by 0.33 eV, which makes the least direct gap 1.06 eV, as in HSE06. The band gap in HSE06 is 1.03 eV, and without phonons nothing is absorbed between the two.", "The transition across r²SCAN+rVV10's least direct gap is weak: its Kane energy 2|p|²/m is 0.02 eV, as a mean over polarisations (0.03 along a, 0.00 along b and 0.03 along c). That is summed over the 2 transitions within about 0.03 eV of the lowest. No transition at that point up to 3.0 eV higher has a mean Kane energy of 1 eV.", "Some polarisation reaches 1 per μm at 1.06 eV, and at 1.32 eV all of them do, a spread of 0.26 eV. By axis, it is first reached at 1.07 eV along a, 1.32 eV along b and 1.08 eV along c.", "Up to 8 eV, the mean ε₂, smoothed by 0.1 eV, has 5 peaks, of which the lowest in energy and the most prominent are 4.7 at 1.6 eV, 4.8 at 2.2 eV, 4.5 at 5.0 eV and 4.0 at 5.8 eV.", "Light of 589 nm lies above the direct gap, so the index there is the real part of a complex one, which we haven't tested and which can change fast with the wavelength. The mean index doesn't rise from 656 nm to 486, where it is 2.47 and 2.15, so it has no Abbe number.", "Sunlight (AM1.5G) offers 46.6 mA/cm² above the band gap of 1.03 eV, of which a film 500 nm thick on a mirror, with no reflection at its front, absorbs 43.9. With only the radiative loss of a perfect absorber with that gap, a film's efficiency would be 29.8%.", "The order of its spins splits polarisations that the given structure makes alike, so the spread of the onsets is unsure, and the birefringence may owe something to that order.", "The remaining notes are on the crystal's structure and ground state.", "The magnetic order is undecided, since the lowest states are too close to rank with confidence.", "The gap depends on the order: in r²SCAN+rVV10 and on the same k-points, another state, with a net moment of 2.0 μB per formula unit, has a gap that is 0.20 eV narrower."]}, "run_times": {"this_property": ["HSE06 single point with band energies, 2 runs (32 atoms, 6 k-points, bands at 7 k-points, spin-polarised): 99 s to 2.0 min each on 32 vCPUs (Intel Xeon).", "PBEsol+U single point, 4 runs (32 atoms, 4 k-points, spin-polarised): 33 to 68 s each on 4 vCPUs (Intel Xeon), summing to 3.6 min.", "PBEsol+U search for the lowest filling of the orbitals (32 atoms, 4 k-points, spin-polarised, light settings): 1.8 min on 4 vCPUs (Intel Xeon).", "r²SCAN+rVV10 single point with independent-particle optics (32 atoms, 60 k-points, 336 bands, k·p interpolation between the k-points, spin-polarised): 9.5 min on 16 vCPUs (Intel Xeon).", "r²SCAN+rVV10 single point with independent-particle optics (32 atoms, 60 k-points, 1 k-point for the optics, 70 empty bands, spin-polarised): 2.9 min on 16 vCPUs (Intel Xeon).", "Together these used 5.6 vCPU-hours."]}}